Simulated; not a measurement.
{"formula": "Gd3CoGe2", "space_group": "Pnma", "property": "magnetic ground state among collinear orders", "method": {"name": "r²SCAN", "program": "dft", "known_error": "On metals of V to Ni other than oxides and halides in our tests, it told rightly whether a magnet has a net moment or is an antiferromagnet in 82 of 96, made strong magnets' net moments 14% too large on average, and gave moments to 13 of 22 that have no magnetic order. Its competing phases and elements may have used any of our builds. Put on one zero, their energies agreed within 0.13 meV per atom in nine of ten, but about one magnetic run in fifty ended in another state."}, "notes": ["The moments are spins alone, and a site's is that within a sphere whose radius is about 0.4 of its atom's shortest bond.", "A label such as Gd1 counts that element's sites, in the structure's order.", "The polarisation is averaged over about 0.1 eV.", "Moments that are too large can reverse the polarisation's sign, as they do in iron.", "r²SCAN puts the magnetic metals Cr, Fe and Co too low in energy beside many of their compounds, so one that has been made can seem unstable, most of all where that element is among its competing phases.", "In our tests r²SCAN made most magnetic metals' net moments too large, a few by over half. A weak moment can be several times too large, and even a large one may not be real."], "caution": "Some of these results are doubtful; see the notes after them.", "structure": {"cell": {"a": 11.653, "b": 4.217, "c": 11.195}, "sites": [["Gd", "4c", 0.0525, 0.25, 0.13], ["Gd", "4c", 0.2222, 0.25, 0.8009], ["Gd", "4c", 0.3782, 0.25, 0.0616], ["Co", "4c", 0.1294, 0.25, 0.3761], ["Ge", "4c", 0.307, 0.25, 0.4976], ["Ge", "4c", 0.4807, 0.25, 0.8174]], "relaxed_in": "r²SCAN", "starting_structure": "a calculated one from the Open Quantum Materials Database"}, "values": {"magnetic_order": "ferrimagnetic", "kind_of_order_is_decided_in_this_method": true, "net_moment_μB_per_formula_unit": 21.03, "magnetisation_T": 1.78, "site_moments_μB": {"Gd1": 7.15, "Gd2": 7.21, "Gd3": 7.19, "Co": -1.53, "Ge1": -0.1, "Ge2": -0.11}, "spin_polarisation_at_fermi_level_percent": 82, "list_of_orders": [{"order": "the ground state's order (spins opposed in none of the Co–Co pairs at 4.22 Å, none at 4.61 Å, none of the Gd2–Gd3 pairs at 3.44 Å, none of the Gd1–Gd1 pairs at 3.80 Å, none of the Gd1–Gd3 pairs at 3.87 Å and all of the Co–Gd2 pairs at 2.85 Å)", "energy_meV_per_magnetic_atom": 0}, {"order": "spins opposed in none of the Co–Co pairs at 4.22 Å, none at 4.61 Å, none of the Gd2–Gd3 pairs at 3.44 Å, none of the Gd1–Gd1 pairs at 3.80 Å, half of the Gd1–Gd3 pairs at 3.87 Å and all of the Co–Gd2 pairs at 2.85 Å", "energy_meV_per_magnetic_atom": 16.5}, {"order": "spins opposed in none of the Co–Co pairs at 4.22 Å, none at 4.61 Å, none of the Gd2–Gd3 pairs at 3.44 Å, all of the Gd1–Gd1 pairs at 3.80 Å, half of the Gd1–Gd3 pairs at 3.87 Å and all of the Co–Gd2 pairs at 2.85 Å", "energy_meV_per_magnetic_atom": 17.0}, {"order": "spins opposed in all of the Co–Co pairs at 4.22 Å, half at 4.61 Å, none of the Gd2–Gd3 pairs at 3.44 Å, half of the Gd1–Gd1 pairs at 3.80 Å, none of the Gd1–Gd3 pairs at 3.87 Å and half of the Co–Gd2 pairs at 2.85 Å", "energy_meV_per_magnetic_atom": 64}]}, "ground_state": {"method": "r²SCAN", "program": "dft", "energy_above_hull_meV_per_atom": 9}, "notes_on_the_results": {"notes": ["By their coarse meshes of k-points, the list's energies can be several meV off.", "Spins are opposed in all of the Co–Gd2 pairs at 2.85 Å and in all of the Co–Gd1 pairs at 2.90 Å.", "This is the lowest state found from 71 collinear starts. The list's distances and energies, per Gd or Co atom, are from rougher runs with fewer k-points, on the structure relaxed from parallel spins. Some spins of a parallel start turned over by themselves, so there is no relaxed parallel state to compare with. The list leaves out further states, from +24 up."]}}